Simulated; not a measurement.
{"formula": "Ca(OH)2", "space_group": "P2_1/c", "property": "band gap", "method": {"name": "HSE06, without phonons or spin–orbit coupling, but for the values that name the coupling", "program": "dft"}, "notes": ["The remaining notes are on the crystal's structure and ground state.", "A real form can lie above another if it is made at high pressure or temperature. DFT can also misrank two forms, as r²SCAN puts rutile above anatase, and hcp Co above bcc."], "values": {"band_gap_eV": 6.3, "gap_type": "direct", "valence_top_at": "Γ", "conduction_bottom_at": "Γ", "least_direct_gap_eV": 6.3, "band_gap_with_spin_orbit_eV": 6.3}, "structure": {"cell": {"a": 5.416, "b": 6.056, "c": 5.969, "beta": 104.41}, "sites": [["Ca", "4e", 0.1873, 0.0701, 0.3122], ["O", "4e", 0.0928, 0.739, 0.5051], ["O", "4e", 0.4267, 0.1224, 0.7213], ["H", "4e", 0.2747, 0.723, 0.5767], ["H", "4e", 0.3677, 0.5002, 0.2976]], "relaxed_in": "r²SCAN", "starting_structure": "a calculated one from the Materials Project"}, "ground_state": {"method": "r²SCAN", "program": "dft", "energy_above_hull_meV_per_atom": 20, "band_gap_eV": 5.17, "magnetic_order": "none"}, "notes_on_the_results": {"notes": ["Spin–orbit coupling doesn't change the gap in r²SCAN on this structure, and so is taken not to change HSE06's.", "The remaining notes are on the crystal's structure and ground state.", "The crystal lies 20 meV per atom above another structure of this formula, a measured one (COD 1001769) in space group P-3m1."], "on_the_method": {"known_error": "In our tests on 19 crystals other than halides to which it gave over 6 eV, HSE06 missed the measured gap, mostly an edge of absorption, by 0.65 eV on average, and was usually too narrow."}}, "run_times": {"this_property": ["HSE06 single point with band energies (20 atoms, 30 k-points, bands at 6 k-points): 15 s on 16 vCPUs (AMD EPYC).", "r²SCAN+SOC single point with band energies (20 atoms, 48 k-points, with a search for the band edges over many further k-points): 13 s on 16 vCPUs (AMD EPYC).", "Together these used 7.5 vCPU-minutes.", "Of these, the runs added for a study of the band edges with spin–orbit coupling (methods run: r²SCAN+SOC) used 3.5 vCPU-minutes.", "A calculation may also rest on runs that weren't added for it."]}}